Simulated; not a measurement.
{"formula": "SrSiN2", "space_group": "Pna2_1", "property": "electric field gradients and quadrupole couplings", "method": {"name": "r²SCAN", "program": "dft", "known_error": "In our tests on 74 crystals, 83 quadrupole couplings of various elements lay typically 10% from the measured ones, and within 25% four times in five, though small ones can be far off."}, "notes": ["The gradients are for atoms at rest. Vzz is the tensor's principal value of largest size. A coupling is the size of eQVzz/h, for the isotope's tabulated quadrupole moment Q (Stone, IAEA, INDC(NDS)-0833, 2021). A site's number counts its element's sites in the structure's order.", "The remaining notes are on the crystal's structure and ground state.", "The gap in r²SCAN is typically 20 to 30% too narrow, by our tests."], "caution": "Some of these results are doubtful; see the notes after them.", "values": {"sites": {"Sr": {"Vzz_1e21_V_per_m2": 5.46, "asymmetry": 0.54, "isotope": "87Sr", "quadrupole_coupling_size_MHz": 40.3, "highest_NQR_line_MHz": 6.55}, "Si": {"Vzz_1e21_V_per_m2": 0.66, "asymmetry": 0.83}, "N1": {"Vzz_1e21_V_per_m2": 2.16, "asymmetry": 0.32, "Vzz_axis": "at 13° to its shortest bond (to Si)", "isotope": "14N", "quadrupole_coupling_size_MHz": 1.07, "highest_NQR_line_MHz": 0.887}, "N2": {"Vzz_1e21_V_per_m2": 2.38, "asymmetry": 0.57, "Vzz_axis": "at 26° to its shortest bond (to Si)", "isotope": "14N", "quadrupole_coupling_size_MHz": 1.18, "highest_NQR_line_MHz": 1.05}}}, "structure": {"cell": {"a": 5.407, "b": 7.449, "c": 5.39}, "sites": [["Sr", "4a", 0.0815, 0.1176, 0], ["Si", "4a", 0.0522, 0.6266, 0.0177], ["N", "4a", 0.0031, 0.444, 0.8214], ["N", "4a", 0.1385, 0.1875, 0.4717]], "relaxed_in": "r²SCAN", "starting_structure": "a guess, made by putting other elements into another crystal's structure, and relaxing or resizing it with learned potentials"}, "ground_state": {"method": "r²SCAN", "program": "dft", "energy_above_hull_meV_per_atom": 68, "magnetic_order": "none"}, "notes_on_the_results": {"notes": ["By Löwdin's projections, N1's p orbital along the axis of Vzz holds 1.41 electrons, and the two across it 1.55 each on average; N2's p orbital along the axis of Vzz holds 1.41 electrons, and the two across it 1.55 each on average. These counts move charge from anions to cations, so they compare only between sites with like neighbours, and to about 0.03 electron. In our tests an imbalance of under 0.2 electron followed the gradient poorly.", "Where the asymmetry is near 1, Vzz's sign and axis say little.", "The remaining notes are on the crystal's structure and ground state.", "The crystal lies 68 meV per atom above another structure of this formula, a measured one (COD 4343851) in space group P2_1/c."]}, "run_times": {"this_property": ["r²SCAN single point with electric field gradients (16 atoms, 200 k-points): 11 s on 4 vCPUs (AMD EPYC).", "r²SCAN single point (16 atoms, 200 k-points): 36 s on 4 vCPUs (Intel Xeon).", "Together these used 3.1 vCPU-minutes."]}}